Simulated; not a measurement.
{"formula": "Na2BaPuCl8", "space_group": "P2/m", "property": "orbital make-up of the electronic states", "method": {"name": "r²SCAN+U (U = 1 eV on Pu), with Löwdin's projections of the states", "program": "dft", "known_error": "We haven't tested it with a U on an f shell, and without a U another choice of orbitals often changes a share by 10 to 60% of itself, and typically moves a centre by 0.1 eV, or by 0.3 for an early metal's d and 0.7 for a metal's p."}, "notes": ["The DFT code projects the states on free atoms' orbitals, made orthogonal by Löwdin's method, and our own script averages over energy, so counts and shares are approximate.", "A shell's centre is the mean energy of the middle 80% of its filled states, over all its element's atoms, and its marks are the means around their 10% and 90% points. Its count includes its share of the bonds, so a formally empty shell has one too.", "Energies are from the valence-band top, and states are counted down to −12 eV, or −17 for Ba 5p, Pu 6d and Cl 3p. A shell may have gaps between its marks, so its centre is a mean and needn't be a level. Weight in a distant band can pull a mark far out, and the centre too.", "The U lowers the filled states of the shell that it acts on and raises the empty ones, so these figures depend on its size.", "In reality the 5f states of Pu are much changed by spin–orbit coupling and by correlation, which are left out, so their figures are only a rough guide.", "The shares of the highest filled and the lowest empty state are means over any states that are degenerate with them. Those within 0.3 eV can differ, since a flatter band nearby can outweigh that state.", "The rest of the states lies in shells that aren't named, such as most elements' outer s, or in no orbital, as between the atoms. Most metals' empty p shells aren't projected on, so their neighbours' counts and shares take in part of that weight.", "The empty d shell of Ba is projected on for the shares, and not for the counts.", "The d shells of Ba and Pu are wide enough to take in part of the neighbours' states, so their weight in the filled states can be too high.", "These states are calculated without spin–orbit coupling, which would split Ba 5p.", "The remaining notes are on the crystal's structure and ground state.", "r²SCAN+U can choose the wrong magnetic order, or give one to a crystal that really has none."], "caution": "The crystal's structure or ground state is in some doubt; see the notes after the results.", "structure": {"cell": {"a": 6.197, "b": 8.914, "c": 6.637, "beta": 89.1}, "sites": [["Na", "2i", 0, 0.2381, 0], ["Ba", "1g", 0.5, 0, 0.5], ["Pu", "1h", 0.5, 0.5, 0.5], ["Cl", "2m", 0.1106, 0, 0.7618], ["Cl", "2n", 0.1706, 0.5, 0.7469], ["Cl", "4o", 0.3475, 0.289, 0.2664]], "relaxed_in": "r²SCAN+U (U = 1 eV on Pu)", "starting_structure": "a calculated one from the Alexandria database"}, "values": {"filled_shells": {"Ba 5p": {"electrons_per_atom": 6.0, "centre_eV": -11.21, "lower_mark_eV": -11.8, "upper_mark_eV": -10.9}, "Pu 6d": {"electrons_per_atom": 2.2, "centre_eV": null, "lower_mark_eV": null, "upper_mark_eV": -2.4}, "Pu 5f": {"electrons_per_atom": 4.8, "centre_eV": -2.45, "lower_mark_eV": -3.1, "upper_mark_eV": -1.2}, "Cl 3p": {"electrons_per_atom": 5.5, "centre_eV": -1.92, "lower_mark_eV": -3.3, "upper_mark_eV": -0.8}}, "shares_within_0.3_eV_of_the_valence_band_top_percent": {"Cl 3p": 96, "Ba 5d": 2, "the rest": 2}, "shares_within_0.3_eV_of_the_conduction_band_bottom_percent": {"Pu 5f": 87, "Cl 3p": 11, "the rest": 2}, "shares_of_the_highest_filled_state_percent": {"Cl 3p": 98, "the rest": 2}, "shares_of_the_lowest_empty_state_percent": {"Pu 5f": 94, "Cl 3p": 5, "the rest": 1}, "other_spins_edge_below_the_valence_band_top_eV": 0.0, "other_spins_edge_above_the_conduction_band_bottom_eV": 1.06, "top_and_bottom_have_opposite_spins": false}, "ground_state": {"method": "r²SCAN+U", "program": "dft", "energy_above_hull_meV_per_atom": 68, "magnetic_order": "ferromagnetic", "kind_of_order_is_decided_in_this_method": false}, "notes_on_the_results": {"notes": ["Part of Pu 6d lies far down, among the s bands, which pull its lower mark down to −14.6 eV, and can pull its centre too, which comes out at −5.58 eV, so neither is given as a value.", "The highest energy at which Ba 5p holds most of the states is −10.88 eV, and the next band begins 7.10 eV above that.", "The remaining notes are on the crystal's structure and ground state.", "The ground state's moments on plutonium are the spins alone, without the orbital moments that spin–orbit coupling brings. The real moments on plutonium, and their order, may be quite different, or they may vanish.", "The magnetic order is undecided, since the lowest states are too close to rank with confidence.", "The electrons with a U may settle in several states, and this is the lowest that a search found in this cell."]}, "run_times": {"this_property": ["r²SCAN+U single point with density of states, 2 runs (12 atoms, 100 k-points, 567-point k-mesh for the density of states, spin-polarised): 88 s to 1.8 min each on 16 vCPUs (Intel Xeon).", "Of these, the runs added for the analysis of the shells (methods run: r²SCAN+U) used 23 vCPU-minutes.", "Of these, the runs added for the analysis of the band edges (methods run: r²SCAN+U) used 29 vCPU-minutes.", "A calculation may also rest on runs that weren't added for it."]}}